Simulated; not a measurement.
{"formula": "HfCu4ZnAl2", "space_group": "R-3m", "property": "Bader charges", "method": {"name": "r²SCAN, with Bader's analysis of the density", "program": "our DFT code", "known_error": "In our tests on over 100 crystals, our DFT code's and VASP's mean charges of an element differed by 0.01 e in the median, and by about 0.3 e at most, in perchlorates, where our DFT code's match a calculation with all the electrons."}, "notes": ["Sites are numbered by element in the order of the structure's list, and are given only where an element's atoms differ by 0.05 e or more.", "A Bader charge is not an oxidation state: in a salt it's usually smaller, and in an alloy it also counts how the atoms share the space.", "Our own script averages the atoms' charges, and gives any maximum of the density on a bond between two like atoms of a non-metal or metalloid to those atoms.", "Electrons between the atoms, as in an electride, count as an atom's unless the density has a maximum there.", "The values leave out spin–orbit coupling."], "values": {"mean_charges_e": {"Hf": 1.52, "Cu": -1.09, "Zn": 0.16, "Al": 1.35}, "charges_of_unlike_sites_e": {"Cu1": -0.68, "Cu2": -1.5}, "mean_basin_volumes_Å3": {"Hf": 14.1, "Cu": 16.7, "Zn": 12.4, "Al": 8.9}}, "structure": {"cell": {"a": 4.147, "c": 22.357}, "sites": [["Hf", "3a", 0, 0, 0], ["Cu", "6c", 0, 0, 0.1275], ["Cu", "6c", 0, 0, 0.3907], ["Zn", "3b", 0, 0, 0.5], ["Al", "6c", 0, 0, 0.2495]], "relaxed_in": "r²SCAN", "starting_structure": "a calculated one from the Alexandria database"}, "ground_state": {"method": "r²SCAN", "program": "our DFT code", "energy_above_hull_meV_per_atom": 76, "magnetic_order": "none"}, "run_times": {"this_property": ["Our DFT code, r²SCAN single point with Bader charges (8 atoms, 864 k-points): 36 s on 4 vCPUs (AMD EPYC)."]}}